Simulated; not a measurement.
{"formula": "Cs2NaBiCl6", "space_group": "Fm-3m", "property": "relaxed structure and ground state", "method": {"name": "vdW-DF2", "program": "VASP 6.6.1", "in_general": "The crystal is relaxed with density functional theory in VASP, a plane-wave PAW code, using vdW-DF2, a nonlocal van der Waals functional, with spin. DFT starts from a learned potential's guess (PET-MAD or PET-OMat) where that lies near the starting structure, and from the starting structure too where the guess goes far. A few collinear magnetic orders are tried wherever a moment survives, and the relaxation keeps the starting symmetry unless such an order lowers it. All this is at 0 K, for perfectly ordered crystals, without zero-point energy, spin–orbit coupling or a Hubbard U. VASP gives the energies, forces and stresses, and our own optimiser moves the atoms and the cell, with the stress corrected for the finite cutoff.", "caveats": ["Spin–orbit coupling, which is left out, may narrow this gap. In our tests on 266 insulators with bismuth, pooled over methods from PBE and r²SCAN to hybrids and G₀W₀, it took 0.45 eV off the gap in the median, and up to 1.7."]}, "structure": {"cell": {"a": 11.052}, "sites": [["Cs", "8c", 0.25, 0.25, 0.25], ["Na", "4a", 0, 0, 0], ["Bi", "4b", 0.5, 0.5, 0.5], ["Cl", "24e", 0.2495, 0, 0]], "relaxed_in": "vdW-DF2", "starting_structure": "a measured one from the Crystallography Open Database", "before_relaxation": {"space_group": "Fm-3m", "cell": {"a": 10.843}, "sites": [["Cs", "8c", 0.25, 0.25, 0.25], ["Na", "4a", 0, 0, 0], ["Bi", "4b", 0.5, 0.5, 0.5], ["Cl", "24e", 0.2523, 0, 0]]}}, "values": {"volume_Å3_per_atom": 33.75, "density_g_per_cm3": 3.5, "formation_energy_eV_per_atom": -1.894, "band_gap_eV": 3.62, "least_direct_gap_eV": 3.77, "magnetic_order": "none"}, "measured": ["Measured at 298 K: a = 10.843 Å (Majher et al., Chemistry of Materials, 2019; COD 4002957). The relaxed volume is 5.9% larger. In the measured cell, the relaxed fractional coordinates put every atom within 0.03 Å of its measured place."], "notes_on_the_results": {"notes": ["Relaxed Cs₂NaBiCl₆: space group Fm-3m, 10 atoms in the primitive cell, 33.75 Å³ per atom, 3.50 g/cm³", "Neighbours: Cs has 12 Cl at 3.91 Å [CsCl₁₂ cuboctahedron]. Na has 6 Cl at 2.76 Å [NaCl₆ octahedron]. Bi has 6 Cl at 2.77 Å [BiCl₆ octahedron]. Cl has 1 Na at 2.76 Å, 1 Bi at 2.77 Å and 4 Cs at 3.91 Å.", "Formation energy: −1.894 eV per atom, from bcc Cs (space group Im-3m), bcc Na (space group Im-3m), rhombohedral Bi (space group R-3m) and Cl₂ molecules.", "Magnetism: no moments survive from a start with parallel spins.", "Band gap (vdW-DF2): 3.62 eV, indirect, from W to L. The least direct gap is 3.77 eV, at L. Spin–orbit coupling, which is left out, may narrow this gap. In our tests on 266 insulators with bismuth, pooled over methods from PBE and r²SCAN to hybrids and G₀W₀, it took 0.45 eV off the gap in the median, and up to 1.7."]}, "run_times": {"this_calculation": ["VASP, vdW-DF2 single point, 2 runs (10 atoms): 52 s (16 k-points, spin-polarised, light settings) and 63 s (4×4×4 k-mesh) on 16 vCPUs (AMD EPYC).", "The learned potential PET-OMat, finite-difference Hessian to precondition DFT's relaxation (10 atoms): 11 s on 4 vCPUs (AMD EPYC).", "VASP, vdW-DF2 relaxation (10 atoms, 16 k-points, 4 steps): 2.9 min on 16 vCPUs (AMD EPYC).", "VASP, vdW-DF2 single point with band energies (10 atoms, 3×3×3 k-mesh, bands at 33 k-points): 1.9 min on 16 vCPUs (AMD EPYC).", "Together these used 1.8 vCPU-hours."]}}